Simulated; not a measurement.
{"formula": "CaAs", "space_group": "P-62m", "property": "surface energy and work function", "of": {"face": "(1 0 -1 0)", "termination": "Ca, with 2 As at 0.12 Å, Ca at 0.24 Å and Ca2As2 at 2.38 Å beneath it as cut"}, "method": {"name": "r²SCAN+rVV10 on a slab", "program": "dft", "known_error": "In our r²SCAN tests, work functions were 0.2 eV too low on average and up to 0.7 (37 faces of 16 crystals), and five elements' mean surface energies within 21% of measurement; compounds' are untested."}, "notes": ["The surface stress is rough: in our test on one face of a metal, it went from 0.8 to 1.9 N/m with the mesh and the thickness.", "The cut breaks 17.4 Ca–As (2.97 to 3.04 Å) bonds per nm², for the two new faces together.", "The slab is bare and stoichiometric. A learned potential (PET-OMat) chose its cut and starting positions, from which r²SCAN+rVV10 relaxed it. A reconstruction may have been missed, and no other thickness was tried."], "caution": "Some of these results are doubtful; see the notes after them.", "values": {"surface_energy_J_per_m2": 1.13, "work_function_eV": 3.06, "tensile_surface_stress_averaged_over_directions_N_per_m": -0.7, "outer_atoms_move_out_from_slab_middle_A": {"Ca": -0.21}}, "structure": {"cell": {"a": 7.831, "c": 5.884}, "sites": [["Ca", "3f", 0.3156, 0, 0], ["Ca", "3g", 0.6496, 0, 0.5], ["As", "2e", 0, 0, 0.2879], ["As", "4h", "1/3", "2/3", 0.2171]], "relaxed_in": "r²SCAN+rVV10", "starting_structure": "a measured one from the Crystallography Open Database", "slab": {"atoms": 24, "thickness_A": 13.6, "surface_cell": {"a": 5.88, "b": 7.83, "gamma": 90.0}}}, "ground_state": {"method": "r²SCAN+rVV10", "program": "dft", "energy_above_hull_meV_per_atom": 0, "magnetic_order": "none"}, "notes_on_the_results": {"notes": ["The final run, on a finer mesh than the relaxation's, leaves forces of up to 0.08 eV/Å, so the moves are rough.", "The remaining notes are on the crystal's structure and ground state.", "Learned potentials relaxed some other structures of this formula and put them higher, and DFT didn't calculate them, so one may still be lower.", "In r²SCAN+rVV10, a gap as narrow as this crystal's is often half the real one, or less."]}, "run_times": {"this_property": ["The learned potential PET-OMat, first guess at the structure, which DFT may not use (12 atoms): 9 s on 4 vCPUs (Intel Xeon).", "The learned potential PET-OMat, screening and relaxations of candidate slabs, 3 runs (at most 128 atoms): from 36 s (1 face) to 3.8 min (13 faces) on 16 vCPUs, summing to 6.5 min.", "r²SCAN+rVV10 relaxation in a fixed cell, 4 runs (cell with vacuum): from 25 s (24 atoms, 25 k-points, 5 steps) to 99 s (48 atoms, 15 k-points, 6 steps) on 16 vCPUs (AMD EPYC), summing to 3.6 min.", "r²SCAN+rVV10 single point, 8 runs: from 17 s (12 atoms, 588 k-points) to 1.8 min (48 atoms, 28 k-points, cell with vacuum) on 16 vCPUs (AMD EPYC), summing to 6.8 min.", "r²SCAN+rVV10 single point with band energies, 2 runs (cell with vacuum): 88 s (36 atoms, 40 k-points, bands at 18 k-points) and 2.4 min (48 atoms, 28 k-points, bands at 14 k-points) on 16 vCPUs (AMD EPYC).", "Together these used 5.6 vCPU-hours.", "These runs were for 4 cuts of its faces together."]}}